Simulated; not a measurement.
{"formula": "Ba4LaTiNb3O15", "space_group": "P3m1", "property": "orbital make-up of the electronic states", "method": {"name": "r²SCAN, with Löwdin's projections of the states", "program": "our DFT code", "known_error": "In our tests on 61 crystals, our DFT code and VASP agreed within 0.05 eV on a centre and 1 point on a share nine times in ten, but another choice of orbitals often changes a share by 10 to 60% of itself, and typically moves a centre by 0.1 eV, or by 0.3 for an early metal's d and 0.7 for a metal's p."}, "notes": ["Our DFT code projects the states on free atoms' orbitals, made orthogonal by Löwdin's method, and our own script averages over energy, so counts and shares are approximate.", "A shell's centre is the mean energy of the middle 80% of its filled states, over all its element's atoms, and its marks are the means around their 10% and 90% points. Its count includes its share of the bonds, so a formally empty shell has one too.", "What a shell has below the lowest energy that is counted, as in the 2s bands of N, O and F, is left out, so its count can be short.", "Energies are from the valence-band top, and states are counted down to −12 eV, or −17 for Ba 5p. A shell may have gaps between its marks, so its centre is a mean and needn't be a level. Weight in a distant band can pull a mark far out, and the centre too.", "The shares of the highest filled and the lowest empty state are means over any states that are degenerate with them. Those within 0.3 eV can differ, since a flatter band nearby can outweigh that state.", "The rest of the states lies in shells that aren't named, such as most elements' outer s, or in no orbital, as between the atoms. Most metals' empty p shells aren't projected on, so their neighbours' counts and shares take in part of that weight.", "The empty d shell of Ba is projected on for the shares, and not for the counts.", "The d shells of Ba and La are wide enough to take in part of the neighbours' states, so their weight in the filled states can be too high.", "The f shell of La is empty in the free atom, so its count is mixed in from other states, and its weight in the filled states depends much on the projection.", "r²SCAN puts the empty f levels of La too low, so their share of the lowest empty states can be too high.", "These states are calculated without spin–orbit coupling, which would split Ba 5p.", "The remaining notes are on the crystal's structure and ground state.", "In a wide-gap oxide of Ti, V, Nb, Ta, Mo or W, the gap in r²SCAN is typically 0 to 15% below the measured edge of absorption, by our tests."], "caution": "The crystal's structure or ground state is in some doubt; see the notes after the results.", "structure": {"cell": {"a": 5.74, "c": 11.538}, "sites": [["Ba", "1a", 0, 0, 0], ["Ba", "1a", 0, 0, 0.3754], ["Ba", "1b", "1/3", "2/3", 0.5874], ["Ba", "1c", "2/3", "1/3", 0.7924], ["La", "1b", "1/3", "2/3", 0.2362], ["Ti", "1b", "1/3", "2/3", 0.9057], ["Nb", "1a", 0, 0, 0.6933], ["Nb", "1c", "2/3", "1/3", 0.1094], ["Nb", "1c", "2/3", "1/3", 0.4725], ["O", "3d", 0.1651, 0.8349, 0.7879], ["O", "3d", 0.4958, 0.5042, 0.9874], ["O", "3d", 0.5002, 0.4998, 0.3921], ["O", "3d", 0.8316, 0.1684, 0.1847], ["O", "3d", 0.8343, 0.1657, 0.5889]], "relaxed_in": "r²SCAN", "starting_structure": "a calculated one from the Alexandria database"}, "values": {"filled_shells": {"Ba 5p": {"electrons_per_atom": 5.9, "centre_eV": -10.05, "lower_mark_eV": -10.4, "upper_mark_eV": -8.2}, "La 5d": {"electrons_per_atom": 1.1, "centre_eV": -2.64, "lower_mark_eV": -4.7, "upper_mark_eV": -1.1}, "La 4f": {"electrons_per_atom": 0.2, "centre_eV": -1.74, "lower_mark_eV": -3.5, "upper_mark_eV": -0.6}, "Ti 3d": {"electrons_per_atom": 2.0, "centre_eV": -2.76, "lower_mark_eV": -4.0, "upper_mark_eV": -1.3}, "Nb 4d": {"electrons_per_atom": 2.6, "centre_eV": -3.28, "lower_mark_eV": -4.5, "upper_mark_eV": -1.9}, "O 2p": {"electrons_per_atom": 5.0, "centre_eV": -1.88, "lower_mark_eV": -3.8, "upper_mark_eV": -0.5}}, "shares_within_0.3_eV_of_the_valence_band_top_percent": {"O 2p": 97, "Ba 5d": 1, "the rest": 1}, "shares_within_0.3_eV_of_the_conduction_band_bottom_percent": {"Nb 4d": 46, "Ti 3d": 30, "O 2p": 15, "Ba 5d": 3, "La 4f": 3, "La 5d": 2, "the rest": 2}, "shares_of_the_highest_filled_state_percent": {"O 2p": 99, "the rest": 1}, "shares_of_the_lowest_empty_state_percent": {"Nb 4d": 51, "Ti 3d": 27, "O 2p": 12, "Ba 5d": 4, "La 5d": 1, "La 4f": 1, "the rest": 4}}, "ground_state": {"method": "r²SCAN", "program": "our DFT code", "energy_above_hull_meV_per_atom": 40, "magnetic_order": "none"}, "notes_on_the_results": {"notes": ["The highest energy at which Ba 5p holds most of the states is −9.69 eV, and the next band begins 5.15 eV above that.", "The remaining notes are on the crystal's structure and ground state.", "Another structure of this formula, one from the Materials Project in space group P3m1 too but with its atoms arranged differently, lies 25 meV per atom below the crystal."]}, "run_times": {"this_property": ["Our DFT code, r²SCAN single point with density of states, 2 runs (24 atoms, 75 k-points, 605-point k-mesh for the density of states): 50 to 56 s each on 16 vCPUs (AMD EPYC).", "Of these, the runs added for the analysis of the shells (methods run: r²SCAN) used 15 vCPU-minutes.", "Of these, the runs added for the analysis of the band edges (methods run: r²SCAN) used 13 vCPU-minutes.", "A calculation may also rest on runs that weren't added for it."]}}